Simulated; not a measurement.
{"formula": "HgZnSeS", "space_group": "R3m", "property": "band gap under pressure", "method": {"name": "r²SCAN+rVV10, from cells of slightly less and more volume with the shape and atoms relaxed, at 0 K", "program": "dft", "known_error": "In our tests of r²SCAN on nine mostly stiff crystals without moments, the gap's dE/d ln V was on average 1.0 eV from the measured one and its dE/dP 7 meV per GPa, though a soft crystal's error per GPa can be many times that."}, "notes": ["The slopes leave out spin–orbit coupling, which can change them.", "The remaining notes are on the crystal's structure and ground state.", "Without spin–orbit coupling, a narrow gap in r²SCAN+rVV10 of a compound of Sb, Te, Hg or Tl can be too wide as well as too narrow."], "values": {"gap_slope_with_pressure_meV_per_GPa": 36.5, "gap_slope_with_log_volume_eV": -2.36, "least_direct_gap_slope_with_log_volume_eV": -2.36, "hydrostatic_bulk_modulus_GPa": 64.5}, "structure": {"cell": {"a": 4.069, "c": 20.016}, "sites": [["Hg", "3a", 0, 0, 0], ["Zn", "3a", 0, 0, 0.4971], ["Se", "3a", 0, 0, 0.8687], ["S", "3a", 0, 0, 0.3819]], "relaxed_in": "r²SCAN+rVV10", "starting_structure": "a calculated one from the Alexandria database"}, "ground_state": {"method": "r²SCAN+rVV10", "program": "dft", "energy_above_hull_meV_per_atom": 84, "band_gap_eV": 0.61, "band_gap_with_spin_orbit_eV": 0.57, "magnetic_order": "none"}, "notes_on_the_results": {"notes": ["With 2% less and more volume (steps of 0.02 in ln V), and the shape and atoms relaxed, the pressure changes by +1.35 and −1.23 GPa, which is a bulk modulus of 64.5 GPa. Each 1% of volume changes a by 0.36% and c by 0.28%.", "The r²SCAN+rVV10 gap changes by +47 meV when squeezed and by −47 meV when stretched, so dE/d ln V is −2.36 eV and dE/dP is 36.5 meV per GPa.", "The gap stays direct, so the least direct gap has nearly the same slope."]}, "run_times": {"this_property": ["r²SCAN+rVV10 relaxation in a fixed cell, 5 runs (4 atoms, 500 k-points): from 15 s (1 step) to 36 s (4 steps) on 4 vCPUs (AMD EPYC), summing to 2.0 min.", "r²SCAN+rVV10 single point with band energies, 3 runs (4 atoms, 256 k-points, bands at 39 k-points): 13 s each on 4 vCPUs (AMD EPYC), summing to 39 s.", "Together these used 11 vCPU-minutes."]}}